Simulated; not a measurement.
{"formula": "CsKTe", "space_group": "P4/nmm", "property": "relaxed structure and formation energy", "method": {"name": "r²SCAN+rVV10", "program": "dft"}, "notes": ["A learned potential took the relaxation's first steps, and DFT finished it. No distortion of lower symmetry was looked for, except any that an order of spins or orbitals brings, so the crystal may be unstable against one.", "The values with spin–orbit coupling rest on a further run, with no atom moved. All the others leave it out.", "The hull is built from a list of measured and predicted phases of these elements, in the same method. Most of those were relaxed by a learned potential and then loosely by DFT, which in a few left the potential's cell as it was.", "The formation energy is relative to bcc Cs, bcc K and trigonal Te.", "The gap in r²SCAN+rVV10 is typically 20 to 30% too narrow, by our tests.", "With spin–orbit coupling a gap in r²SCAN+rVV10 is usually too narrow, so it needn't be nearer the real one than the gap without."], "structure": {"origin_choice": 2, "cell": {"a": 5.519, "c": 9.107}, "sites": [["Cs", "2c", 0.25, 0.25, 0.3561], ["K", "2a", 0.75, 0.25, 0], ["Te", "2c", 0.25, 0.25, 0.7711]], "relaxed_in": "r²SCAN+rVV10", "before_relaxation": {"source": "a calculated one, made by putting other elements into a structure from the Materials Project or the Crystallography Open Database and relaxing it with the learned potential PET-OMat", "space_group": "P4/nmm", "origin_choice": 2, "cell": {"a": 5.657, "c": 9.223}, "sites": [["Cs", "2c", 0.25, 0.25, 0.3589], ["K", "2a", 0.75, 0.25, 0], ["Te", "2c", 0.25, 0.25, 0.7737]]}}, "values": {"formation_energy_eV_per_atom": -1.246, "energy_above_hull_meV_per_atom": 24, "cohesive_energy_eV_per_atom": 2.65, "band_gap_eV": 2.48, "gap_is_direct": true, "least_direct_gap_eV": 2.48, "density_g_per_cm3": 3.59, "volume_Å3_per_atom": 46.23, "magnetic_order": "none", "formation_energy_with_spin_orbit_eV_per_atom": -1.242, "band_gap_with_spin_orbit_eV": 2.27, "least_direct_gap_with_spin_orbit_eV": 2.27, "dimensions_of_bonding": 3, "is_polar": false, "nearest_neighbours_Å": {"K–Te": 3.46, "Cs–Te": 3.78}, "neighbours": {"Cs": "5 Te (1 at 3.78 and 4 at 4.07 Å) [CsTe₅ square pyramid]", "K": "4 Te at 3.46 Å [KTe₄ tetrahedron]", "Te": "4 K at 3.46 Å and 5 Cs (1 at 3.78 and 4 at 4.07 Å)"}, "shortest_distances_of_other_pairs_Å": {"K–K": 3.9}, "lowest_mixture_of_other_formulas": [{"formula": "CsK3Te2", "space_group": "Pmc2_1", "share_of_atoms": 0.667, "formation_energy_eV_per_atom": -1.229, "structure_is_from": "Alexandria"}, {"formula": "Cs2Te", "space_group": "Pnma", "share_of_atoms": 0.333, "formation_energy_eV_per_atom": -1.257, "structure_is_from": "the Materials Project"}], "energy_above_that_mixture_meV_per_atom": -8}, "notes_on_the_results": {"notes": ["The crystal lies 24 meV per atom above another structure of this formula, one from OQMD in space group Pnma. That structure has a formation energy of −1.270 eV per atom and 44.7 Å³ per atom, and is listed with 12 atoms in its primitive cell. On its own mesh of k-points, that structure's gap is 2.7 eV in r²SCAN+rVV10.", "The relaxed crystal is itself among the listed phases, one built by analogy with a form of CsNaTe.", "No moments survive from a start with parallel spins.", "The band gap is direct, at Γ."], "on_the_method": {"known_error": "On compounds with a large volume per atom in our tests, it missed measured formation enthalpies by 0.06 eV per atom and volumes by 1.7% on average. Its competing phases and elements may have used any of our builds. Put on one zero, their energies agreed within 0.13 meV per atom in nine of ten, but about one magnetic run in fifty ended in another state."}}, "run_times": {"relaxation_and_ground_state": ["The learned potential PET-MAD, first guess at the structure, which DFT may not use (6 atoms): 9 s on 4 vCPUs (Intel Xeon).", "r²SCAN+rVV10 single point (6 atoms, 36 k-points, spin-polarised): 5 s on 4 vCPUs (AMD EPYC 9R45).", "r²SCAN+rVV10 relaxation, 2 runs (6 atoms): 6 s (36 k-points, 6 steps) and 7 s (128 k-points, 2 steps) on 4 vCPUs (AMD EPYC 9R45).", "r²SCAN+rVV10 single point with band energies, 2 runs (6 atoms, 36 k-points): 6 s (bands at 3 k-points) and 7 s (bands at 43 k-points) on 4 vCPUs (Intel Xeon).", "r²SCAN+rVV10 single point (6 atoms, 36 k-points): 7 s on 4 vCPUs (Intel Xeon).", "r²SCAN+rVV10+SOC single point with band energies, 2 runs (6 atoms, 36 k-points): 4 s (bands at 10 k-points) and 6 s (with a search for the band edges over many further k-points) on 16 vCPUs (AMD EPYC).", "Together these used 5.8 vCPU-minutes."]}}